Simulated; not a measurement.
{"formula": "BaAgGe", "space_group": "Imm2", "property": "Bader charges", "method": {"name": "r²SCAN, with Bader's analysis of the density", "program": "our DFT code", "known_error": "In our tests on over 100 crystals, our DFT code's and VASP's mean charges of an element differed by 0.01 e in the median, and by about 0.3 e at most, in perchlorates, where our DFT code's match a calculation with all the electrons."}, "notes": ["A Bader charge is not an oxidation state: in a salt it's usually smaller, and in an alloy it also counts how the atoms share the space.", "Our own script averages the atoms' charges, and gives any maximum of the density on a bond between two like atoms of a non-metal or metalloid to those atoms.", "Electrons between the atoms, as in an electride, count as an atom's unless the density has a maximum there."], "values": {"mean_charges_e": {"Ba": 1.22, "Ag": -0.47, "Ge": -0.75}, "mean_basin_volumes_Å3": {"Ba": 26.8, "Ag": 25.6, "Ge": 27.1}}, "structure": {"cell": {"a": 4.879, "b": 7.833, "c": 8.323}, "sites": [["Ba", "2a", 0, 0, 0], ["Ba", "2b", 0, 0.5, 0.0842], ["Ag", "4d", 0, 0.2057, 0.3768], ["Ge", "4d", 0, 0.324, 0.7136]], "relaxed_in": "r²SCAN", "starting_structure": "a calculated one from the Open Quantum Materials Database"}, "ground_state": {"method": "r²SCAN", "program": "our DFT code", "energy_above_hull_meV_per_atom": 33, "magnetic_order": "none"}, "run_times": {"this_property": ["Our DFT code, r²SCAN single point with Bader charges (6 atoms, 576 k-points): 33 s on 4 vCPUs (AMD EPYC)."]}}